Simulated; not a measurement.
{"formula": "NiCu", "space_group": "R-3m", "property": "surface energy and work function", "of": {"face": "(0 1 -1 2)", "termination": "0.5 Cu (out of NiCu), with NiCu0.5 (out of NiCu) at 1.06 Å and NiCu at 2.12 Å beneath it as cut"}, "method": {"name": "r²SCAN on a slab", "program": "dft", "known_error": "In our r²SCAN tests on four faces of Fe and Ni, work functions were 0.25 to 1.0 eV too low, and Fe's mean surface energy matched measurement; other magnets' are untested."}, "notes": ["The slab was started in the crystal's magnetic order, and no other was tried at the face.", "The surface stress is rough: in our test on one face of a metal, it went from 0.8 to 1.9 N/m with the mesh and the thickness.", "The moments are sizes, for each element's outermost atoms, however deep those lie. Each is within a sphere whose radius is about 0.4 of its atom's shortest bond, so a change in that bond at the face changes the value by that alone.", "The cut isn't flat, but goes round some atoms.", "The cut breaks 29.1 Cu–Cu (2.49 to 2.53 Å), 24.2 Ni–Ni (2.44 to 2.49 Å) and 14.5 Ni–Cu (2.51 Å) bonds per nm², for the two new faces together.", "The slab is bare and stoichiometric. A learned potential (PET-OMat) chose its cut and starting positions, from which r²SCAN relaxed it. A reconstruction may have been missed, and no other thickness was tried.", "The remaining notes are on the crystal's structure and ground state.", "r²SCAN can give a metal moments that are too large, or that the real one lacks, and can choose the wrong order."], "caution": "The crystal's structure or ground state is in some doubt; see the notes after the results.", "structure": {"cell": {"a": 2.488, "c": 24.491}, "sites": [["Ni", "6c", 0, 0, 0.1265], ["Cu", "6c", 0, 0, 0.376]], "relaxed_in": "r²SCAN", "starting_structure": "a calculated one from the Alexandria database", "slab": {"atoms": 40, "thickness_A": 10.6, "surface_cell": {"a": 2.49, "b": 16.58, "gamma": 90.0}}}, "values": {"surface_energy_J_per_m2": 2.15, "work_function_eV": 4.58, "tensile_surface_stress_averaged_over_directions_N_per_m": 1.5, "outer_atoms_move_out_from_slab_middle_A": {"Cu": -0.13}, "moment_within_spheres_of_topmost_atoms_μB": {"Ni": 0.82}, "their_moment_within_spheres_in_the_crystal_μB": {"Ni": 0.7}}, "ground_state": {"method": "r²SCAN", "program": "dft", "energy_above_hull_meV_per_atom": 30, "magnetic_order": "antiferromagnetic", "kind_of_order_is_decided_in_this_method": false}, "notes_on_the_results": {"notes": ["Another cut of this face gives 2.17 J/m².", "The remaining notes are on the crystal's structure and ground state.", "The magnetic order is undecided, since the lowest states are too close to rank with confidence."]}, "run_times": {"this_property": ["The learned potential PET-OMat, first guess at the structure, which DFT may not use (8 atoms): 11 s on 4 vCPUs (AMD EPYC).", "The learned potential PET-OMat, screening and relaxations of candidate slabs, 3 runs (at most 96 atoms): from 54 s (1 face) to 80 s (13 faces) on 16 vCPUs, summing to 3.2 min.", "r²SCAN relaxation in a fixed cell, 4 runs (spin-polarised, cell with vacuum, 4 steps): from 16 s (8 atoms, 225 k-points) to 3.1 min (40 atoms, 45 k-points) on 16 vCPUs (Intel Xeon), summing to 9.1 min.", "r²SCAN single point (8 atoms, 484 k-points, spin-polarised, cell with vacuum): 76 s on 4 vCPUs (Intel Xeon).", "r²SCAN single point, 6 runs (spin-polarised): from 56 s (8 atoms, 2,728 k-points) to 6.7 min (40 atoms, 88 k-points, cell with vacuum) on 16 vCPUs, summing to 24 min.", "Together these used 9.7 vCPU-hours.", "These runs were for 4 cuts of its faces together."]}}